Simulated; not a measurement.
{"formula": "Mg2GaSbN4", "space_group": "Pmn2_1", "property": "lattice thermal conductivity", "of": {"temperature_K": 300}, "method": {"name": "the phonons' Boltzmann equation with three-phonon, four-phonon and isotope scattering, and wave-like tunnelling between branches, on forces from r²SCAN", "program": "The DFT code, phono3py 4.13 and FourPhonon 1.3, with our own scripts for the force constants", "known_error": "In our test of r²SCAN near 300 K on 44 crystals that are bonded in three dimensions, it lay typically 13% above single crystals' measured values and 50% above polycrystals', and one in ten was off by a factor of 2."}, "notes": ["The crystal is taken as perfectly ordered, and any mixing of its elements on one kind of site, as in a solid solution, would usually lower the conductivity, and greatly if their masses differ widely.", "The conductivity is a mean over directions, for the perfect lattice as it is at 0 K, whether or not that survives to this temperature.", "The force constants were fitted to the forces in 86 randomly displaced supercells, with Born charges found by perturbation theory with r²SCAN.", "The strongest bonds set the cubic forces' share, which says little of a loosely held atom.", "The carriers' medians are weighted by the heat that each mode carries, and that of the free path needn't be the product of the other two. These medians follow whichever modes still carry the heat, so more scattering can raise them.", "Branches are counted from the lowest at each wavevector.", "The phonons' mesh has 441 wavevectors, and a listed mode's share of the heat is that of all its equivalent wavevectors together. The modes nearest Γ also stand for the longer waves that the mesh misses, so their shares, and those of the lowest frequencies, depend on the mesh.", "The grains' walls are taken to scatter every phonon. The values by axis within one grain have the bulk crystal's tunnelling.", "An element's sites are numbered in the order in which the structure lists them.", "Wavevectors q are in the reciprocal axes of the conventional cell.", "The values leave out spin–orbit coupling.", "The remaining notes are on the crystal's structure and ground state.", "The gap in r²SCAN is typically 20 to 30% too narrow, by our tests."], "structure": {"cell": {"a": 6.55, "b": 5.872, "c": 5.34}, "sites": [["Mg", "4b", 0.2497, 0.1658, 0], ["Ga", "2a", 0, 0.3377, 0.4949], ["Sb", "2a", 0, 0.6579, 0.9945], ["N", "2a", 0, 0.3436, 0.1298], ["N", "2a", 0, 0.6499, 0.6212], ["N", "4b", 0.2482, 0.1757, 0.6063]], "relaxed_in": "r²SCAN", "starting_structure": "a calculated one from the Alexandria database"}, "values": {"conductivity_W_per_m_K": 63, "conductivity_by_axis_W_per_m_K": {"a": 77, "b": 48, "c": 63}, "isotopically_pure_conductivity_W_per_m_K": 66, "conductivity_in_100_nm_grains_W_per_m_K": 20, "conductivity_by_axis_within_one_100_nm_grain_W_per_m_K": {"a": 28, "b": 12, "c": 20}, "frequency_below_which_heat_is_carried_in_100_nm_grains_cm-1": {"50%": 119, "90%": 271}, "percent_of_heat_by_the_lowest_three_branches_in_100_nm_grains": 52, "lattice_thermal_diffusivity_mm2_per_s": 27, "isochoric_heat_capacity_MJ_per_m3_K": 2.3, "heat_carriers": {"median_free_path_nm": 340, "median_speed_km_per_s": 3.7, "median_lifetime_ps": 83, "percent_of_heat_capacity_that_carries_half_the_heat": 1.1}, "frequency_below_which_heat_is_carried_cm-1": {"50%": 75, "90%": 192}, "percent_of_heat_by_frequency_cm-1": {"0 to 50": 22, "50 to 100": 45, "100 to 150": 20, "150 to 200": 3, "200 to 250": 4, "250 to 300": 3, "over 300": 2}, "percent_of_heat_by_branch": {"1": 30, "2": 29, "3": 22, "4": 4, "5": 2, "6": 2, "7 to 48": 12}, "modes_that_carry_the_most_heat": [{"branch": 3, "at": "q = (1/7, 0, 0)", "equivalent_wavevectors": 2, "frequency_cm-1": 55, "speed_km_per_s": 7.4, "lifetime_ps": 160, "percent_of_heat": 2.3}, {"branch": 3, "at": "q = (0, 1/7, 1/9)", "equivalent_wavevectors": 4, "frequency_cm-1": 75, "speed_km_per_s": 6.6, "lifetime_ps": 110, "percent_of_heat": 2.2}, {"branch": 2, "at": "q = (0, 0, 1/9)", "equivalent_wavevectors": 2, "frequency_cm-1": 27, "speed_km_per_s": 3.8, "lifetime_ps": 600, "percent_of_heat": 2.2}, {"branch": 3, "at": "q = (0, 1/7, 0)", "equivalent_wavevectors": 2, "frequency_cm-1": 58, "speed_km_per_s": 6.9, "lifetime_ps": 150, "percent_of_heat": 2.1}, {"branch": 3, "at": "q = (1/7, 1/7, 1/9)", "equivalent_wavevectors": 8, "frequency_cm-1": 87, "speed_km_per_s": 6.2, "lifetime_ps": 67, "percent_of_heat": 2.1}, {"branch": 2, "at": "q = (1/7, 1/7, 1/9)", "equivalent_wavevectors": 8, "frequency_cm-1": 54, "speed_km_per_s": 4.1, "lifetime_ps": 150, "percent_of_heat": 2.1}, {"branch": 3, "at": "q = (1/7, 0, 1/9)", "equivalent_wavevectors": 4, "frequency_cm-1": 69, "speed_km_per_s": 6.7, "lifetime_ps": 100, "percent_of_heat": 2.1}, {"branch": 3, "at": "q = (1/7, 1/7, 0)", "equivalent_wavevectors": 4, "frequency_cm-1": 75, "speed_km_per_s": 6.5, "lifetime_ps": 100, "percent_of_heat": 2.1}], "heat_capacity_weighted_anharmonic_linewidth_percent_of_frequency": 0.43, "cubic_forces_at_classical_thermal_displacements_percent_of_harmonic": 15, "four_phonon_percent_of_heat_carrying_phonons_scattering": 3, "tunnelling_percent_of_conductivity": 0}, "ground_state": {"method": "r²SCAN", "program": "dft", "energy_above_hull_meV_per_atom": 0, "magnetic_order": "none"}, "notes_on_the_results": {"notes": ["The conductivity would be 3% higher without four-phonon scattering, and 1% lower in the relaxation-time approximation.", "Our own correction for the longest sound waves, which phono3py's mesh samples poorly, gives 15% of the conductivity.", "By the fitted force constants, the lowest optical mode at Γ is 110 cm⁻¹, moving the atoms mostly along a, with 56% of its kinetic energy on Sb, 33% on Ga and 11% on N (10% on N3); and the lowest mode of the waves that double the cell, at q = (0, 1/2, 0), is 74 cm⁻¹, moving the atoms mostly along a, with 48% of its kinetic energy on Sb, 27% on Ga and 16% on N.", "A separate calculation of its harmonic spectrum, by frozen waves, found no imaginary mode at its own wavevectors."]}, "run_times": {"this_property": ["Drawing of randomly displaced supercells: 2 s on 4 vCPUs (AMD EPYC).", "r²SCAN single point, 80 runs: from 9 s (48 atoms, 12 k-points) to 39 s (80 atoms, 18 k-points) on 16 vCPUs (AMD EPYC), summing to 20 min.", "r²SCAN single point, 10 runs (48 atoms): from 16 s (2×2×2 k-mesh) to 22 s (9 k-points) on 4 vCPUs (AMD EPYC), summing to 3.2 min.", "r²SCAN DFPT permittivity and Born charges with their ground state (16 atoms, 72 k-points, 336-point k-mesh for the density and further k-points of its own for the field's response): 70 s on 16 vCPUs (AMD EPYC).", "phono3py and FourPhonon, phonon Boltzmann transport with three-phonon scattering and randomly sampled four-phonon processes, after a fit of force constants to given forces (16 atoms, 441 three-phonon q-points): 3.9 min on 16 vCPUs (Intel Xeon).", "Together these used 7.0 vCPU-hours."]}}